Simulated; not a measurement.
{"formula": "Fe2CoPt2", "space_group": "C2/m", "property": "orbital make-up of the electronic states", "method": {"name": "r²SCAN, with Löwdin's projections of the states", "program": "our DFT code", "known_error": "In our tests on 61 crystals, our DFT code and VASP agreed within 0.05 eV on a centre and 1 point on a share nine times in ten, but another choice of orbitals often changes a share by 10 to 60% of itself, and typically moves a centre by 0.1 eV, or by 0.3 for an early metal's d and 0.7 for a metal's p."}, "notes": ["Our DFT code projects the states on free atoms' orbitals, made orthogonal by Löwdin's method, and our own script averages over energy, so counts and shares are approximate.", "A shell's centre is the mean energy of the middle 80% of its filled states, over all its element's atoms, and its marks are the means around their 10% and 90% points. Its count includes its share of the bonds, so a formally empty shell has one too.", "Energies are from the Fermi level, and states are counted down to −12 eV. A shell may have gaps between its marks, so its centre is a mean and needn't be a level. Weight in a distant band can pull a mark far out, and the centre too.", "Densities of states are of both spins, and are converged to about 5%, except beside narrow peaks and in dips. Those at the Fermi level are averaged over about 0.1 eV, so beside a steep edge they take in its tail.", "The rest of the states lies in shells that aren't named, such as most elements' outer s, or in no orbital, as between the atoms. Most metals' empty p shells aren't projected on, so their neighbours' counts and shares take in part of that weight.", "These states are calculated without spin–orbit coupling, which would split Pt 5d.", "The remaining notes are on the crystal's structure and ground state.", "r²SCAN puts the magnetic metals Cr, Fe and Co too low in energy beside many of their compounds, so one that has been made can seem unstable, most of all where that element is among its competing phases.", "r²SCAN can give a metal moments that are too large, or that the real one lacks, and can choose the wrong order."], "structure": {"cell": {"a": 8.388, "b": 3.705, "c": 5.931, "beta": 133.3}, "sites": [["Fe", "4i", 0.4071, 0, 0.199], ["Co", "2a", 0, 0, 0], ["Pt", "4i", 0.2045, 0, 0.6151]], "relaxed_in": "r²SCAN", "starting_structure": "a calculated one from the Alexandria database"}, "values": {"filled_shells": {"Fe 3d": {"electrons_per_atom": 6.5, "centre_eV": -3.33, "lower_mark_eV": -5.5, "upper_mark_eV": -1.0}, "Co 3d": {"electrons_per_atom": 7.7, "centre_eV": -2.4, "lower_mark_eV": -4.8, "upper_mark_eV": -0.7}, "Pt 5d": {"electrons_per_atom": 9.0, "centre_eV": -3.82, "lower_mark_eV": -6.0, "upper_mark_eV": -1.3}}, "states_at_the_fermi_level_per_eV_per_atom": 0.55, "mean_states_per_eV_per_atom_in_ranges_from_the_fermi_level": {"−1.5 to 0 eV": 1.05, "−0.3 to 0 eV": 0.54, "0 to 0.3 eV": 0.49, "0 to 1.5 eV": 0.83}, "shares_at_the_fermi_level_percent": {"Fe 3d": 46, "Pt 5d": 18, "Co 3d": 16, "the rest": 20}, "states_at_the_fermi_level_per_eV_per_atom_of_its_element": {"Fe 3d": 0.63, "Co 3d": 0.44, "Pt 5d": 0.25}}, "ground_state": {"method": "r²SCAN", "program": "our DFT code", "energy_above_hull_meV_per_atom": 72, "magnetic_order": "ferromagnetic"}, "notes_on_the_results": {"notes": ["Within 1.5 eV of the Fermi level the density of states, per eV and atom and averaged over about 0.1 eV, is highest (1.54) at −1.25 eV. Within 1.5 eV of the Fermi level it is lowest (0.45) at +0.25 eV."]}, "run_times": {"this_property": ["Our DFT code, r²SCAN single point with density of states (5 atoms, 11×11×11 k-mesh, 21×21×21 k-mesh for the density of states, spin-polarised): 1.8 min on 16 vCPUs (AMD EPYC)."]}}